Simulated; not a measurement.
{"formula": "C19H24Cl2N2O9", "space_group": "P1", "property": "effective masses", "method": {"name": "r²SCAN+rVV10 without spin–orbit coupling or phonons, as the bare bands' conductivity masses, averaged over each edge's carriers at 300 K", "program": "The DFT code and BoltzTraP2 26.3.1"}, "notes": ["A carrier's mass is the harmonic mean over directions.", "The distance to the next band is the least at one k-point, among the states within 0.1 eV of the edge.", "A density-of-states mass gives the effective density of states at 300 K, and can lie under the conductivity mass where a band isn't parabolic.", "Values are capped at 50 mₑ. A heavier mass is only rough, and the interpolation's noise can make it far too light.", "Coordinates of k are in the reciprocal axes of the conventional cell.", "The remaining notes are on the crystal's structure and ground state.", "In a crystal of molecules, the gap in r²SCAN+rVV10 was typically 35 to 45% narrower than by G₀W₀ in our tests."], "values": {"electron_mass_mₑ": 6.8, "electron_masses_by_direction_mₑ": {"along a": 2.3, "normal to the ac plane": "over 50", "normal to the ab plane": "over 50"}, "electron_density_of_states_mass_mₑ": 8.1, "effective_density_of_conduction_states_at_300_K_per_cm3": 5.8e+20, "conduction_bottom_at": "zone-boundary point k = (0, 0.5, 0.5)", "distance_to_the_next_conduction_band_eV": 1.38, "hole_mass_mₑ": 11, "hole_masses_by_direction_mₑ": {"at 2° from a": 4.6, "at 24° from the normal to the ac plane": 41, "at 12° from [01−1]": 48}, "hole_density_of_states_mass_mₑ": 8.1, "effective_density_of_valence_states_at_300_K_per_cm3": 5.8e+20, "valence_top_at": "zone-boundary point k = (0.5, 0, 0.5)", "distance_to_the_next_valence_band_eV": 0.04}, "structure": {"cell": {"a": 6.326, "b": 7.658, "c": 11.16, "alpha": 88.3, "beta": 76.46, "gamma": 83.81}, "sites": [["C", "1a", 0, 0, 0], ["C", "1a", -0.0044, 0.1447, 0.9224], ["C", "1a", 0.0781, 0.0919, 0.4878], ["C", "1a", 0.2319, 0.9988, 0.4057], ["C", "1a", 0.3636, 0.6786, 0.3595], ["C", "1a", 0.3694, 0.8409, 0.4375], ["C", "1a", 0.4469, 0.7851, 0.8259], ["C", "1a", 0.446, 0.9384, 0.7531], ["C", "1a", 0.581, 0.7599, 0.9066], ["C", "1a", 0.5825, 0.0641, 0.7591], ["C", "1a", 0.611, 0.8739, 0.4214], ["C", "1a", 0.6658, 0.7793, 0.2034], ["C", "1a", 0.7132, 0.9183, 0.2871], ["C", "1a", 0.7227, 0.8861, 0.9169], ["C", "1a", 0.7225, 0.0373, 0.84], ["C", "1a", 0.7375, 0.5602, 0.3665], ["C", "1a", 0.7351, 0.7062, 0.4583], ["C", "1a", 0.8567, 0.7245, 0.0933], ["C", "1a", 0.863, 0.872, 0.9996], ["H", "1a", -0.0116, 0.2099, 0.4617], ["H", "1a", 0.038, 0.0533, 0.5842], ["H", "1a", 0.112, 0.9898, 0.0601], ["H", "1a", 0.0967, 0.2505, 0.9202], ["H", "1a", 0.1455, 0.6013, 0.083], ["H", "1a", 0.2652, 0.0402, 0.3096], ["H", "1a", 0.2572, 0.7044, 0.2955], ["H", "1a", 0.3133, 0.5663, 0.4173], ["H", "1a", 0.3058, 0.8068, 0.5338], ["H", "1a", 0.34, 0.6864, 0.8191], ["H", "1a", 0.3351, 0.9574, 0.692], ["H", "1a", 0.5251, 0.8272, 0.166], ["H", "1a", 0.58, 0.6403, 0.9608], ["H", "1a", 0.5829, 0.5226, 0.2261], ["H", "1a", 0.5822, 0.1835, 0.7042], ["H", "1a", 0.6209, 0.982, 0.4809], ["H", "1a", 0.6485, 0.0477, 0.2605], ["H", "1a", 0.6583, 0.6666, 0.5517], ["H", "1a", 0.6717, 0.4431, 0.412], ["H", "1a", 0.8249, 0.6045, 0.0528], ["H", "1a", 0.8594, 0.2689, 0.7904], ["H", "1a", 0.8892, 0.919, 0.2758], ["H", "1a", 0.8985, 0.5238, 0.3077], ["H", "1a", 0.9016, 0.7305, 0.4586], ["O", "1a", 0.0064, 0.7233, 0.6738], ["O", "1a", 0.0538, 0.6955, 0.1328], ["O", "1a", 0.0437, 0.5206, 0.8342], ["O", "1a", 0.2583, 0.3579, 0.2326], ["O", "1a", 0.2685, 0.4742, 0.6333], ["O", "1a", 0.3137, 0.4037, 0.0166], ["O", "1a", 0.4064, 0.1224, 0.0943], ["O", "1a", 0.6169, 0.3553, 0.1088], ["O", "1a", 0.8897, 0.439, 0.6733], ["N", "1a", 0.5893, 0.6244, 0.2832], ["N", "1a", 0.8601, 0.1602, 0.8473], ["Cl", "1a", 0.0538, 0.5406, 0.7031], ["Cl", "1a", 0.3967, 0.3083, 0.1138]], "relaxed_in": "r²SCAN+rVV10", "starting_structure": "a measured one from the Crystallography Open Database"}, "ground_state": {"method": "r²SCAN+rVV10", "program": "dft", "energy_above_hull_meV_per_atom": 503, "magnetic_order": "none"}, "notes_on_the_results": {"notes": ["Electrons, whose edge lies at the zone-boundary point k = (0, 0.5, 0.5): 2.34 mₑ along a, 96 normal to the ac plane and 1200 normal to the ab plane, with a harmonic mean of 6.84. Their density-of-states mass, with all bands and valleys, is 8.10 mₑ. At the edge's own wavevector, the next band lies 1.80 eV higher. Among the states within 0.1 eV of the edge, that vertical distance falls to about 1.38 eV.", "The remaining notes are on the crystal's structure and ground state.", "Its volume ends 7% smaller than in the measured structure from which it began. The calculation leaves out thermal and zero-point expansion."], "on_the_method": {"known_error": "We have no test on crystals of molecules or on bands as narrow as its electrons' and holes', whose masses depend strongly on the functional, and whose real carriers often hop as small polarons."}}, "run_times": {"this_property": ["r²SCAN+rVV10 single point with band energies, 4 runs (56 atoms, 24 k-points): from 19 s (bands at 55 k-points) to 2.0 min (bands at 320 k-points) on 16 vCPUs, summing to 4.0 min.", "BoltzTraP2, band interpolation and Boltzmann transport (56 atoms, 6 bands, 319 irreducible k-points): 3 s on 4 vCPUs (AMD EPYC).", "Together these used 65 vCPU-minutes."]}}